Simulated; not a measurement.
{"series": "decomposition of an adsorbed fragment, as the reaction changes (crystal: 4H-SiC; face: (000-1); cover of the other sites: H; site: two neighbouring top atoms; other atom's group: nothing)", "what_changes": "the reaction", "about": "These values are gathered from the members' own records, and the series may have further members that aren't given here. A pair of members is compared in the methods that have both. The methods disagree on it if two put it in opposite orders, each by more than any stated margin, and it's otherwise too close to tell if one is within that margin. Signs are counted likewise. A percentage is null where the mean size is within the margin. Agreement between methods doesn't show that they're right.", "quantities": [{"quantity": "the barrier from the lowest earlier minimum on the surface to the saddle, in eV", "methods_and_checks": ["Plane-wave PAW DFT on slabs in the DFT code, with no zero-point terms. A learned potential proposed the structures, r²SCAN+rVV10 converged them, and any other method is a single point on those. This sort of step missed our check against measurements. Against a barrier that we estimated from the measured lifetime of SiH₃ on Si(001) and an assumed prefactor, with zero-point terms added and the lowest of our mechanisms, r²SCAN+rVV10 was 0.34 eV too low (36% of its size). On the same structures the error was 0.34 eV (37%) in HSE06-D3(BJ), 0.53 eV (56%) in rev-vdW-DF2, 0.40 eV (43%) in RPBE. RPBE has no dispersion term, so can put a state that dispersion binds, as it does a large adsorbed molecule, far too high. The methods' agreement is therefore also counted without it. A value “on a cluster” is a hybrid's on the slab, corrected to the named method on a cluster that is cut from it, and so isn't independent of that hybrid's."], "members": [{"member": "BH₂* → BH* + H*, at two neighbouring top atoms (C–BH₂ and bare C)", "r²SCAN+rVV10": 1.12, "CCSD(T) on a cluster": 1.26, "HSE06-D3(BJ)": 1.11, "rev-vdW-DF2": 1.01, "RPBE": 1.04, "ωB97M-V": 1.28}, {"member": "CH₃* → CH₂* + H*, at two neighbouring top atoms (C–CH₃ and bare C)", "r²SCAN+rVV10": 1.34, "CCSD(T) on a cluster": 1.48, "HSE06-D3(BJ)": 1.37, "rev-vdW-DF2": 1.21, "RPBE": 1.26, "ωB97M-V": 1.5}, {"member": "NH₂* → NH* + H*, at two neighbouring top atoms (C–NH₂ and bare C)", "r²SCAN+rVV10": 1.18, "CCSD(T) on a cluster": 1.44, "HSE06-D3(BJ)": 1.28, "rev-vdW-DF2": 1.01, "RPBE": 1.05, "ωB97M-V on a cluster": 1.46}, {"member": "PH₂* → PH* + H*, at two neighbouring top atoms (C–PH₂ and bare C)", "r²SCAN+rVV10": 0.51, "CCSD(T) on a cluster": 0.62, "HSE06-D3(BJ)": 0.49, "rev-vdW-DF2": 0.4, "RPBE": 0.44, "ωB97M-V on a cluster": 0.66}, {"member": "SiH₃* → SiH₂* + H*, at two neighbouring top atoms (C–SiH₃ and bare C)", "r²SCAN+rVV10": 0.7, "CCSD(T) on a cluster": 0.81, "HSE06-D3(BJ)": 0.66, "rev-vdW-DF2": 0.6, "RPBE": 0.64, "ωB97M-V": 0.82}], "agreement": {"margin": 0.03, "all methods but CCSD(T) on a cluster and RPBE and ωB97M-V on a cluster": {"on_each_member's_sign": {"agree": 5, "disagree": 0}, "on_each_pair's_order": {"agree": 9, "disagree": 0, "too_close_to_tell": 1}}, "all methods": {"on_each_member's_sign": {"agree": 5, "disagree": 0}, "on_each_pair's_order": {"agree": 9, "disagree": 0, "too_close_to_tell": 1}}, "HSE06-D3(BJ) against r²SCAN+rVV10": {"on_each_member's_sign": {"agree": 5, "disagree": 0}, "on_each_pair's_order": {"agree": 10, "disagree": 0}, "mean_difference": 0.012, "mean_absolute_difference_as_percent_of_the_mean_size": 4.1, "mean_absolute_difference_in_changes_between_members_as_percent_of_their_mean_size": 15.4}, "rev-vdW-DF2 against r²SCAN+rVV10": {"on_each_member's_sign": {"agree": 5, "disagree": 0}, "on_each_pair's_order": {"agree": 9, "disagree": 0, "too_close_to_tell": 1}, "mean_difference": -0.124, "mean_absolute_difference_as_percent_of_the_mean_size": 12.8, "mean_absolute_difference_in_changes_between_members_as_percent_of_their_mean_size": 7.5}, "ωB97M-V against r²SCAN+rVV10": {"on_each_member's_sign": {"agree": 3, "disagree": 0}, "on_each_pair's_order": {"agree": 3, "disagree": 0}, "mean_difference": 0.147, "mean_absolute_difference_as_percent_of_the_mean_size": 13.9, "mean_absolute_difference_in_changes_between_members_as_percent_of_their_mean_size": 6.2}, "CCSD(T) on a cluster against r²SCAN+rVV10": {"on_each_member's_sign": {"agree": 5, "disagree": 0}, "on_each_pair's_order": {"agree": 10, "disagree": 0}, "mean_difference": 0.152, "mean_absolute_difference_as_percent_of_the_mean_size": 15.7, "mean_absolute_difference_in_changes_between_members_as_percent_of_their_mean_size": 15.4}, "RPBE against r²SCAN+rVV10": {"on_each_member's_sign": {"agree": 5, "disagree": 0}, "on_each_pair's_order": {"agree": 9, "disagree": 0, "too_close_to_tell": 1}, "mean_difference": -0.084, "mean_absolute_difference_as_percent_of_the_mean_size": 8.7, "mean_absolute_difference_in_changes_between_members_as_percent_of_their_mean_size": 7.0}, "ωB97M-V on a cluster against r²SCAN+rVV10": {"on_each_member's_sign": {"agree": 2, "disagree": 0}, "on_each_pair's_order": {"agree": 1, "disagree": 0}, "mean_difference": 0.215, "mean_absolute_difference_as_percent_of_the_mean_size": 25.4, "mean_absolute_difference_in_changes_between_members_as_percent_of_their_mean_size": 19.4}}}, {"quantity": "the largest rise on the whole way from the reactants to the products, any desorption included, in eV", "methods_and_checks": ["Plane-wave PAW DFT on slabs in the DFT code, with no zero-point terms. A learned potential proposed the structures, r²SCAN+rVV10 converged them, and any other method is a single point on those. This sort of step missed our check against measurements. Against a barrier that we estimated from the measured lifetime of SiH₃ on Si(001) and an assumed prefactor, with zero-point terms added and the lowest of our mechanisms, r²SCAN+rVV10 was 0.34 eV too low (36% of its size). On the same structures the error was 0.34 eV (37%) in HSE06-D3(BJ), 0.53 eV (56%) in rev-vdW-DF2, 0.40 eV (43%) in RPBE. RPBE has no dispersion term, so can put a state that dispersion binds, as it does a large adsorbed molecule, far too high. The methods' agreement is therefore also counted without it. A value “on a cluster” is a hybrid's on the slab, corrected to the named method on a cluster that is cut from it, and so isn't independent of that hybrid's."], "members": [{"member": "BH₂* → BH* + H*, at two neighbouring top atoms (C–BH₂ and bare C)", "r²SCAN+rVV10": 1.12, "CCSD(T) on a cluster": 1.26, "HSE06-D3(BJ)": 1.11, "rev-vdW-DF2": 1.01, "RPBE": 1.04, "ωB97M-V": 1.28}, {"member": "CH₃* → CH₂* + H*, at two neighbouring top atoms (C–CH₃ and bare C)", "r²SCAN+rVV10": 1.34, "CCSD(T) on a cluster": 1.48, "HSE06-D3(BJ)": 1.37, "rev-vdW-DF2": 1.21, "RPBE": 1.26, "ωB97M-V": 1.5}, {"member": "NH₂* → NH* + H*, at two neighbouring top atoms (C–NH₂ and bare C)", "r²SCAN+rVV10": 1.18, "CCSD(T) on a cluster": 1.44, "HSE06-D3(BJ)": 1.28, "rev-vdW-DF2": 1.01, "RPBE": 1.05, "ωB97M-V on a cluster": 1.46}, {"member": "PH₂* → PH* + H*, at two neighbouring top atoms (C–PH₂ and bare C)", "r²SCAN+rVV10": 0.51, "CCSD(T) on a cluster": 0.62, "HSE06-D3(BJ)": 0.49, "rev-vdW-DF2": 0.4, "RPBE": 0.44, "ωB97M-V on a cluster": 0.66}, {"member": "SiH₃* → SiH₂* + H*, at two neighbouring top atoms (C–SiH₃ and bare C)", "r²SCAN+rVV10": 0.7, "CCSD(T) on a cluster": 0.81, "HSE06-D3(BJ)": 0.66, "rev-vdW-DF2": 0.6, "RPBE": 0.64, "ωB97M-V": 0.82}], "agreement": {"margin": 0.03, "all methods but CCSD(T) on a cluster and RPBE and ωB97M-V on a cluster": {"on_each_member's_sign": {"agree": 5, "disagree": 0}, "on_each_pair's_order": {"agree": 9, "disagree": 0, "too_close_to_tell": 1}}, "all methods": {"on_each_member's_sign": {"agree": 5, "disagree": 0}, "on_each_pair's_order": {"agree": 9, "disagree": 0, "too_close_to_tell": 1}}, "HSE06-D3(BJ) against r²SCAN+rVV10": {"on_each_member's_sign": {"agree": 5, "disagree": 0}, "on_each_pair's_order": {"agree": 10, "disagree": 0}, "mean_difference": 0.012, "mean_absolute_difference_as_percent_of_the_mean_size": 4.1, "mean_absolute_difference_in_changes_between_members_as_percent_of_their_mean_size": 15.4}, "rev-vdW-DF2 against r²SCAN+rVV10": {"on_each_member's_sign": {"agree": 5, "disagree": 0}, "on_each_pair's_order": {"agree": 9, "disagree": 0, "too_close_to_tell": 1}, "mean_difference": -0.124, "mean_absolute_difference_as_percent_of_the_mean_size": 12.8, "mean_absolute_difference_in_changes_between_members_as_percent_of_their_mean_size": 7.5}, "ωB97M-V against r²SCAN+rVV10": {"on_each_member's_sign": {"agree": 3, "disagree": 0}, "on_each_pair's_order": {"agree": 3, "disagree": 0}, "mean_difference": 0.147, "mean_absolute_difference_as_percent_of_the_mean_size": 13.9, "mean_absolute_difference_in_changes_between_members_as_percent_of_their_mean_size": 6.2}, "CCSD(T) on a cluster against r²SCAN+rVV10": {"on_each_member's_sign": {"agree": 5, "disagree": 0}, "on_each_pair's_order": {"agree": 10, "disagree": 0}, "mean_difference": 0.152, "mean_absolute_difference_as_percent_of_the_mean_size": 15.7, "mean_absolute_difference_in_changes_between_members_as_percent_of_their_mean_size": 15.4}, "RPBE against r²SCAN+rVV10": {"on_each_member's_sign": {"agree": 5, "disagree": 0}, "on_each_pair's_order": {"agree": 9, "disagree": 0, "too_close_to_tell": 1}, "mean_difference": -0.084, "mean_absolute_difference_as_percent_of_the_mean_size": 8.7, "mean_absolute_difference_in_changes_between_members_as_percent_of_their_mean_size": 7.0}, "ωB97M-V on a cluster against r²SCAN+rVV10": {"on_each_member's_sign": {"agree": 2, "disagree": 0}, "on_each_pair's_order": {"agree": 1, "disagree": 0}, "mean_difference": 0.215, "mean_absolute_difference_as_percent_of_the_mean_size": 25.4, "mean_absolute_difference_in_changes_between_members_as_percent_of_their_mean_size": 19.4}}}, {"quantity": "the reaction energy, in eV", "methods_and_checks": ["Plane-wave PAW DFT on slabs in the DFT code, with no zero-point terms. A learned potential proposed the structures, r²SCAN+rVV10 converged them, and any other method is a single point on those. This sort of step missed our check against measurements. Against a barrier that we estimated from the measured lifetime of SiH₃ on Si(001) and an assumed prefactor, with zero-point terms added and the lowest of our mechanisms, r²SCAN+rVV10 was 0.34 eV too low (36% of its size). On the same structures the error was 0.34 eV (37%) in HSE06-D3(BJ), 0.53 eV (56%) in rev-vdW-DF2, 0.40 eV (43%) in RPBE. RPBE has no dispersion term, so can put a state that dispersion binds, as it does a large adsorbed molecule, far too high. The methods' agreement is therefore also counted without it. A value “on a cluster” is a hybrid's on the slab, corrected to the named method on a cluster that is cut from it, and so isn't independent of that hybrid's."], "members": [{"member": "BH₂* → BH* + H*, at two neighbouring top atoms (C–BH₂ and bare C)", "r²SCAN+rVV10": -0.03, "CCSD(T) on a cluster": -0.07, "HSE06-D3(BJ)": -0.07, "rev-vdW-DF2": -0.01, "RPBE": 0.02, "ωB97M-V": -0.02}, {"member": "CH₃* → CH₂* + H*, at two neighbouring top atoms (C–CH₃ and bare C)", "r²SCAN+rVV10": -0.18, "CCSD(T) on a cluster": -0.2, "HSE06-D3(BJ)": -0.17, "rev-vdW-DF2": -0.13, "RPBE": -0.13, "ωB97M-V": -0.21}, {"member": "NH₂* → NH* + H*, at two neighbouring top atoms (C–NH₂ and bare C)", "r²SCAN+rVV10": -0.37, "CCSD(T) on a cluster": -0.34, "HSE06-D3(BJ)": -0.35, "rev-vdW-DF2": -0.36, "RPBE": -0.38, "ωB97M-V on a cluster": -0.36}, {"member": "PH₂* → PH* + H*, at two neighbouring top atoms (C–PH₂ and bare C)", "r²SCAN+rVV10": -0.95, "CCSD(T) on a cluster": -1.02, "HSE06-D3(BJ)": -0.99, "rev-vdW-DF2": -0.96, "RPBE": -0.94, "ωB97M-V on a cluster": -1.0}, {"member": "SiH₃* → SiH₂* + H*, at two neighbouring top atoms (C–SiH₃ and bare C)", "r²SCAN+rVV10": -0.47, "CCSD(T) on a cluster": -0.53, "HSE06-D3(BJ)": -0.53, "rev-vdW-DF2": -0.48, "RPBE": -0.46, "ωB97M-V": -0.49}], "agreement": {"margin": 0.03, "all methods but CCSD(T) on a cluster and RPBE and ωB97M-V on a cluster": {"on_each_member's_sign": {"agree": 4, "disagree": 0, "too_close_to_tell": 1}, "on_each_pair's_order": {"agree": 10, "disagree": 0}}, "all methods": {"on_each_member's_sign": {"agree": 4, "disagree": 0, "too_close_to_tell": 1}, "on_each_pair's_order": {"agree": 10, "disagree": 0}}, "HSE06-D3(BJ) against r²SCAN+rVV10": {"on_each_member's_sign": {"agree": 4, "disagree": 0, "too_close_to_tell": 1}, "on_each_pair's_order": {"agree": 10, "disagree": 0}, "mean_difference": -0.022, "mean_absolute_difference_as_percent_of_the_mean_size": 8.5, "mean_absolute_difference_in_changes_between_members_as_percent_of_their_mean_size": 9.9}, "rev-vdW-DF2 against r²SCAN+rVV10": {"on_each_member's_sign": {"agree": 4, "disagree": 0, "too_close_to_tell": 1}, "on_each_pair's_order": {"agree": 10, "disagree": 0}, "mean_difference": 0.012, "mean_absolute_difference_as_percent_of_the_mean_size": 5.0, "mean_absolute_difference_in_changes_between_members_as_percent_of_their_mean_size": 7.0}, "ωB97M-V against r²SCAN+rVV10": {"on_each_member's_sign": {"agree": 2, "disagree": 0, "too_close_to_tell": 1}, "on_each_pair's_order": {"agree": 3, "disagree": 0}, "mean_difference": -0.0133, "mean_absolute_difference_as_percent_of_the_mean_size": 8.8, "mean_absolute_difference_in_changes_between_members_as_percent_of_their_mean_size": 9.1}, "CCSD(T) on a cluster against r²SCAN+rVV10": {"on_each_member's_sign": {"agree": 4, "disagree": 0, "too_close_to_tell": 1}, "on_each_pair's_order": {"agree": 10, "disagree": 0}, "mean_difference": -0.032, "mean_absolute_difference_as_percent_of_the_mean_size": 11.0, "mean_absolute_difference_in_changes_between_members_as_percent_of_their_mean_size": 11.3}, "RPBE against r²SCAN+rVV10": {"on_each_member's_sign": {"agree": 4, "disagree": 0, "too_close_to_tell": 1}, "on_each_pair's_order": {"agree": 10, "disagree": 0}, "mean_difference": 0.022, "mean_absolute_difference_as_percent_of_the_mean_size": 6.5, "mean_absolute_difference_in_changes_between_members_as_percent_of_their_mean_size": 7.5}, "ωB97M-V on a cluster against r²SCAN+rVV10": {"on_each_member's_sign": {"agree": 2, "disagree": 0}, "on_each_pair's_order": {"agree": 1, "disagree": 0}, "mean_difference": -0.02, "mean_absolute_difference_as_percent_of_the_mean_size": 4.5, "mean_absolute_difference_in_changes_between_members_as_percent_of_their_mean_size": 10.3}}}]}